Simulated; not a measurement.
{"formula": "GdRh2", "space_group": "Fd-3m", "property": "Mössbauer parameters", "of": {"nucleus": "155Gd"}, "method": {"name": "r²SCAN", "program": "dft", "known_error": "In our tests its isomer shifts missed 17 measured ones by 0.02 mm/s on average, of a range of 0.7."}, "notes": ["The parameters are for atoms at rest. Velocities are for the γ ray of 86.5 keV.", "The isomer shift is against a source in SmPd₃, from the density at the nucleus by a straight line that is fitted to the measured shifts of 17 sites. Thirteen of those sites are in closely related silicides, and none is in an oxide.", "The remaining notes are on the crystal's structure and ground state.", "r²SCAN can choose the wrong magnetic order in a metal."], "structure": {"origin_choice": 2, "cell": {"a": 7.523}, "sites": [["Gd", "8a", 0.125, 0.125, 0.125], ["Rh", "16d", 0.5, 0.5, 0.5]], "relaxed_in": "r²SCAN", "starting_structure": "a calculated one from the Materials Project"}, "values": {"sites": {"Gd": {"isomer_shift_mm_per_s": 0.23, "quadrupole_coupling_mm_per_s": 0}}}, "ground_state": {"method": "r²SCAN", "program": "dft", "energy_above_hull_meV_per_atom": 0, "magnetic_order": "ferromagnetic"}, "notes_on_the_results": {"notes": ["No hyperfine field is given, since in our tests at Eu and Gd its contact part was 3 to 8 times the whole measured field."]}, "run_times": {"this_property": ["r²SCAN single point with electric field gradients (6 atoms, 16×16×16 k-mesh, spin-polarised): 25 s on 16 vCPUs (AMD EPYC).", "r²SCAN single point with electric field gradients (6 atoms, 12×12×12 k-mesh, spin-polarised): 46 s on 4 vCPUs (AMD EPYC).", "Together these used 9.7 vCPU-minutes."]}}